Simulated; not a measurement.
{"formula": "Ta5Al4", "space_group": "P6_3/mcm", "property": "Bader charges", "method": {"name": "r²SCAN, with Bader's analysis of the density", "program": "our DFT code", "known_error": "In our tests on over 100 crystals, our DFT code's and VASP's mean charges of an element differed by 0.01 e in the median, and by about 0.3 e at most, in perchlorates, where our DFT code's match a calculation with all the electrons."}, "notes": ["Sites are numbered by element in the order of the structure's list, and are given only where an element's atoms differ by 0.05 e or more.", "A Bader charge is not an oxidation state: in a salt it's usually smaller, and in an alloy it also counts how the atoms share the space.", "Our own script averages the atoms' charges, and gives any maximum of the density on a bond between two like atoms of a non-metal or metalloid to those atoms.", "Electrons between the atoms, as in an electride, count as an atom's unless the density has a maximum there.", "The values leave out spin–orbit coupling."], "structure": {"cell": {"a": 7.977, "c": 5.445}, "sites": [["Ta", "4d", "1/3", "2/3", 0], ["Ta", "6g", 0.2805, 0, 0.25], ["Al", "2b", 0, 0, 0], ["Al", "6g", 0.6143, 0, 0.25]], "relaxed_in": "r²SCAN", "starting_structure": "a calculated one from the Alexandria database"}, "values": {"mean_charges_e": {"Ta": -0.04, "Al": 0.05}, "charges_of_unlike_sites_e": {"Ta1": 0.18, "Ta2": -0.19, "Al1": 0.15, "Al2": 0.02}, "mean_basin_volumes_Å3": {"Ta": 19.2, "Al": 13.4}}, "ground_state": {"method": "r²SCAN", "program": "our DFT code", "energy_above_hull_meV_per_atom": 78, "magnetic_order": "none"}, "run_times": {"this_property": ["Our DFT code, r²SCAN single point with Bader charges (18 atoms, 441 k-points): 21 s on 16 vCPUs (AMD EPYC)."]}}